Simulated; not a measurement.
{"formula": "C14H10ClP", "space_group": "P2_1", "property": "spin–orbit splittings at the band edges", "method": {"name": "r²SCAN with spin–orbit coupling", "program": "dft", "known_error": "In our tests on 11 semiconductors with no atom heavier than tellurium, r²SCAN's split-off energies were typically 5% under the measured ones (in Carrier and Wei, arXiv:cond-mat/0403409), while its gaps are usually too narrow, and its spin splittings have had only one test against measurement (Sakano et al., arXiv:1205.3005)."}, "notes": ["The bands, and so the gap, were made self-consistent with spin–orbit coupling, with no atom moved.", "Coordinates of k are in the reciprocal axes of the conventional cell.", "The remaining notes are on the crystal's structure and ground state.", "In a crystal of molecules, the gap in r²SCAN+rVV10 was typically 35 to 45% narrower than by G₀W₀ in our tests."], "structure": {"cell": {"a": 8.275, "b": 5.994, "c": 11.56, "beta": 109.14}, "sites": [["C", "2a", 0.045, 0, 0.2788], ["C", "2a", 0.0703, 0.8402, 0.6052], ["C", "2a", 0.0957, 0.3504, 0.3903], ["C", "2a", 0.1193, 0.4885, 0.7149], ["C", "2a", 0.1424, 0.8296, 0.2306], ["C", "2a", 0.1516, 0.1824, 0.33], ["C", "2a", 0.1703, 0.8744, 0.014], ["C", "2a", 0.1768, 0.6617, 0.6581], ["C", "2a", 0.2033, 0.9369, 0.1346], ["C", "2a", 0.2462, 0.9971, 0.9424], ["C", "2a", 0.3084, 0.1203, 0.1841], ["C", "2a", 0.3265, 0.1487, 0.3176], ["C", "2a", 0.351, 0.1783, 0.9914], ["C", "2a", 0.3821, 0.2427, 0.1131], ["H", "2a", 0.0823, 0.6668, 0.2088], ["H", "2a", 0.0896, 0.7316, 0.9761], ["H", "2a", 0.116, 0.9711, 0.5589], ["H", "2a", 0.1799, 0.486, 0.4347], ["H", "2a", 0.2008, 0.3471, 0.7526], ["H", "2a", 0.2245, 0.9468, 0.8484], ["H", "2a", 0.3054, 0.6553, 0.6533], ["H", "2a", 0.4123, 0.27, 0.9363], ["H", "2a", 0.4256, 0.2615, 0.3713], ["H", "2a", 0.4637, 0.3843, 0.1506], ["P", "2a", 0.3341, 0.8525, 0.3759], ["Cl", "2a", 0.4628, 0.2047, 0.6682]], "relaxed_in": "r²SCAN+rVV10", "starting_structure": "a measured one from the Crystallography Open Database"}, "values": {"r²SCAN_gap_without_the_coupling_eV": 3.55, "r²SCAN_gap_with_the_coupling_eV": 3.55, "valence_top_at": "zone-boundary point k = (0, 0, 0.5)", "conduction_bottom_at": "Γ", "valence_spin_splitting_meV": 0, "valence_spin_splitting_coefficient_α_eV_Å": "under 0.05", "conduction_spin_splitting_meV": 0, "conduction_spin_splitting_coefficient_α_eV_Å": "under 0.05"}, "ground_state": {"method": "r²SCAN+rVV10", "program": "dft", "energy_above_hull_meV_per_atom": 185, "magnetic_order": "none"}, "notes_on_the_results": {"notes": ["Without the coupling, neither edge is a threefold level that lies clear of the other bands, so no split-off energy is given.", "Spins at the valence edge: the band's two branches lie within 1 meV of each other. Near the zone-boundary point k = (0, 0, 0.5) they have no splitting that is linear in k, or one with a coefficient under 0.05 eV Å. The fit gives about 0.006, which is too small to be resolved here.", "Spins at the conduction edge: the band's two branches lie within 1 meV of each other. Near Γ they have no splitting that is linear in k, or one with a coefficient under 0.05 eV Å. The fit gives about 0.010, which is too small to be resolved here."]}, "run_times": {"this_property": ["r²SCAN single point, 2 runs (52 atoms): 5 s (24 k-points) and 13 s (80 k-points) on 16 vCPUs (AMD EPYC).", "r²SCAN single point with band energies, 2 runs (52 atoms, 24 k-points): 9 s (bands at 21 k-points) and 53 s (bands at 53 k-points) on 16 vCPUs.", "r²SCAN+SOC single point with band energies (52 atoms, 24 k-points, with a search for the band edges over many further k-points): 5.7 min on 16 vCPUs (Intel Xeon).", "Together these used 1.9 vCPU-hours."]}}